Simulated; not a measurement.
{"material": "A monolayer of GaInSe₃ (Se–Ga–Se–In–Se from the bottom), of α-In₂Se₃'s type", "series": ["Monolayers of α-In₂Se₃'s type, with X–Ga–X–In–X from the bottom: the element X changes", "Monolayers of α-In₂Se₃'s type, with Se–X–Se–In–Se from the bottom: the element X changes", "Monolayers of α-In₂Se₃'s type, with Se–Ga–Se–X–Se from the bottom: the element X changes", "Monolayers of α-In₂Se₃'s type, with Se–Ga–X–In–Se from the bottom: the element X changes"], "method": "Plane-wave PAW DFT in VASP, with static nuclei and a dipole correction, for a free-standing layer. It's relaxed in r²SCAN+rVV10 at 600 eV and 9×9 k-points, and everything is relaxed again in each of r²SCAN, PBEsol and LDA. In r²SCAN, PBEsol and LDA, in which some of its forms have small gaps, the energies of its path and forms are instead from single points on those structures, with 18×18 k-points. The polar form's lattice is relaxed. HSE06 gives single points on the r²SCAN+rVV10 structures, at 350 eV and 6×6 k-points. Levels are generalised Kohn–Sham ones, on the mesh and the lines of symmetry, or for HSE06 on its mesh and at the main method's edges and valleys. Spin–orbit coupling is left out unless it's named, and starts with spin were tried in r²SCAN+rVV10. The layer's type of structure is assumed, and it may never have been made in that form. The polar form is tested by shaking it and relaxing it again without symmetry, in one cell. A reversal is the same in every cell, on the polar form's lattice. Its path is a climbing-image elastic band without symmetry, by way of the lowest of several forms that lie midway between the polarities. Any other of those that lies under that band's top gets a band too, and the lowest top, to within 1%, is the barrier. It's tested for a lower way beside it, by its curvatures or, if it's a midway form, by a shake. HSE06's barrier is only the highest of its energies at the summits and wells of r²SCAN+rVV10's path, and not its own saddle's. Real layers switch by nuclei and moving walls, so the barrier gives no coercive field or Curie temperature. The FFT grids are set by hand, so that compared runs share them, and VASP warns wherever one is under its accurate size.", "definitions": "The cell is hexagonal, with 5 atoms. In the polar form the planes are stacked as AbBcA from the bottom, so that the lower metal is fourfold and the upper one sixfold, and reversal swaps those. The polar shift is the middle anion's height over the metals' mean. A metal counts as sixfold if its second distance to that anion is under 1.38 times its first, unless both metals' are over 1.3 times and they have slid over 0.3 of the lattice constant from the stacking AbCaB. The potential's step is the electrostatic potential in the vacuum above less that below, and so is positive where the dipole points up. An electron's vacuum level is that much higher below than above. The polarisation is the dipole per area, which is ε₀ times the step. The barrier is the top of the path over the polar form, with that form's lattice held.", "known_errors": ["Against measurements, r²SCAN+rVV10's mean absolute error, as a share of their mean, is 0.4% for lattice constants (16 values; 8% in changes between like cases, with 15 of 16 the right way; mark met); 21% for polar displacements in the types of NbOI₂ and CuInP₂S₆ (8 values, mostly too low; 33% in changes between like cases, with 5 of 5 the right way; mark missed); 5% for the metals' pairing in NbOI₂'s type (3 values, mostly too high; 16% in changes between like cases, with 3 of 3 the right way; mark met); and it's right on whether one cell is polar, antipolar or centred for 17 of 17 compounds (mark met). The marks are our own, and were set beforehand. Nearly all those measurements are of bulk crystals, and some at room temperature. They don't include the lattices of SnS, SnSe, GeS or GeSe, on which the methods differ far more.", "Polarisations and barriers weren't checked against measurements. In an early sample of these monolayers, r²SCAN+rVV10's barriers differ from the RPA's by 4.6% (4 cases, mostly above, and 8% at worst). A barrier depends steeply on the lattice. Repeats with other shakes and four times the search found no lower form, and moved the relaxed barriers by up to 0.2 meV a cell in SnS, GeSe and In₂Se₃, and 2.5 meV (0.9%) in CuInP₂S₆.", "In an early sample, Quantum ESPRESSO differs from VASP by 0.1% (2 cases, mostly below, and 0.8% at worst) in the polarisation, and 3.0% (2 cases, and 47% at worst) in the barrier. Each such percentage is the sum of the differences' sizes over the sum of the values'. A later case can differ by more than the sample's worst.", "Band edges and gaps weren't checked against measurements. These methods' gaps, HSE06's included, are usually under a free layer's quasiparticle gap."], "verdict": {"r²SCAN+rVV10": "The polar form is a local minimum.", "r²SCAN": "The polar form is a local minimum.", "PBEsol": "The polar form is a local minimum.", "LDA": "The polar form is a local minimum.", "methods_agree_on_whether_it_has_a_stable_polar_form": "yes"}, "form_relaxed_from_a_polar_start": {"r²SCAN+rVV10": {"lattice_A": [3.919], "thickness_A": 6.47, "polar_shift_A": 0.3}, "r²SCAN": {"lattice_A": [3.938], "thickness_A": 6.46, "polar_shift_A": 0.301}, "PBEsol": {"lattice_A": [3.914], "thickness_A": 6.48, "polar_shift_A": 0.317}, "LDA": {"lattice_A": [3.877], "thickness_A": 6.43, "polar_shift_A": 0.314}, "r²SCAN+rVV10_bonds_A": ["Ga: 1 Se at 2.32, 3 Se at 2.50", "In: 3 Se at 2.64, 3 Se at 2.84"], "polarisation_pC_per_m": {"r²SCAN+rVV10": -12.43, "r²SCAN": -12.18, "PBEsol": -11.19, "LDA": -11.5, "HSE06": -12.72}, "potential's_step_V": {"r²SCAN+rVV10": -1.404, "r²SCAN": -1.375, "PBEsol": -1.263, "LDA": -1.298, "HSE06": -1.436}, "gap_eV": {"r²SCAN+rVV10": 0.818, "r²SCAN": 0.808, "PBEsol": 0.426, "PBEsol with spin–orbit coupling": 0.331, "LDA": 0.381, "HSE06": 1.214}, "valence_and_conduction_edges_against_the_vacuum_above_eV": {"r²SCAN+rVV10": [-6.52, -5.702], "r²SCAN": [-6.537, -5.729], "PBEsol": [-6.151, -5.724], "PBEsol with spin–orbit coupling": [-6.039, -5.708], "LDA": [-6.291, -5.91], "HSE06": [-6.772, -5.558]}, "their_places": {"r²SCAN+rVV10": ["0.21 of the way from Γ to M", "Γ"], "PBEsol with spin–orbit coupling": ["Γ", "Γ"], "HSE06": ["0.17 of the way from Γ to M", "Γ"]}}, "reversed_form_on_the_same_lattice": {"energy_meV_per_cell": {"r²SCAN+rVV10": 460.9, "r²SCAN": 468.0, "PBEsol": 352.5, "LDA": 357.7, "HSE06": 417.8}, "potential's_step_V": {"r²SCAN+rVV10": 1.145, "r²SCAN": 1.136, "PBEsol": 1.062, "LDA": 1.087, "HSE06": 1.188}, "r²SCAN+rVV10_bonds_A": ["Ga: 3 Se at 2.56, 3 Se at 2.75", "In: 1 Se at 2.51, 3 Se at 2.61"], "gap_eV": {"r²SCAN+rVV10": 1.464, "r²SCAN": 1.445, "PBEsol": 1.066, "PBEsol with spin–orbit coupling": 1.058, "LDA": 1.044, "HSE06": 1.837}, "valence_and_conduction_edges_against_the_vacuum_above_eV": {"r²SCAN+rVV10": [-5.452, -3.988], "r²SCAN": [-5.458, -4.012], "PBEsol": [-5.196, -4.13], "PBEsol with spin–orbit coupling": [-5.179, -4.121], "LDA": [-5.333, -4.289], "HSE06": [-5.661, -3.824]}, "their_places": {"r²SCAN+rVV10": ["0.38 of the way from Γ to M", "Γ"], "PBEsol with spin–orbit coupling": ["0.38 of the way from Γ to M", "Γ"], "HSE06": ["0.38 of the way from Γ to M", "Γ"]}}, "other_forms'_energies_on_that_lattice_meV_per_cell": {"with sixfold metals and the middle anion centred (AbCaB)": {"r²SCAN+rVV10": 529.53, "r²SCAN": 590.35, "PBEsol": 408.22, "LDA": 390.17, "HSE06": 594.49}, "polar, but stacked as AbBaC": {"r²SCAN+rVV10": 5.92, "r²SCAN": 5.34, "PBEsol": 8.29, "LDA": 9.69}}, "other_forms'_energies_on_their_own_lattices_meV_per_cell": {"with sixfold metals and the middle anion centred (AbCaB)": {"r²SCAN+rVV10": 469.06, "r²SCAN": 527.65, "PBEsol": 344.0, "LDA": 330.56}, "polar, but stacked as AbBaC": {"r²SCAN+rVV10": 5.85, "r²SCAN": 5.28, "PBEsol": 8.18, "LDA": 9.57}, "with the polarity reversed": {"r²SCAN+rVV10": 451.68, "r²SCAN": 459.81, "PBEsol": 343.06, "LDA": 347.34}}, "reversal_with_the_lattice_held": {"barrier_meV_per_cell": {"r²SCAN+rVV10": 470.47, "r²SCAN": 476.81, "PBEsol": 377.57, "LDA": 382.93, "HSE06": 428.13}, "barrier_back_from_the_reversed_form_meV_per_cell": {"r²SCAN+rVV10": 9.61, "r²SCAN": 8.77, "PBEsol": 25.04, "LDA": 25.28}, "methods_agree_that_the_top_is_above_the_polar_form": "yes", "route": {"r²SCAN+rVV10": "Relaxed along its whole length. On part of it both metals are fourfold.", "r²SCAN": "Relaxed along its whole length. On part of it both metals are fourfold.", "PBEsol": "Relaxed along its whole length. On part of it both metals are sixfold.", "LDA": "Relaxed along its whole length. On part of it both metals are sixfold."}, "r²SCAN+rVV10_path": {"distance_over_all_atoms_A": [0.0, 0.33, 0.67, 1.0, 1.34, 1.68, 1.97, 2.35, 2.73, 3.01, 3.46, 3.75, 4.13, 4.48], "energy_meV_per_cell": [0.0, 10.4, 37.3, 76.3, 124.6, 183.3, 237.2, 305.3, 386.0, 438.6, 469.8, 470.5, 464.0, 460.9], "polar_shift_A": [0.3, 0.29, 0.27, 0.22, 0.16, 0.09, 0.03, -0.06, -0.18, -0.27, -0.37, -0.42, -0.46, -0.47], "potential's_step_V": [-1.4, -1.4, -1.33, -1.24, -1.11, -0.92, -0.72, -0.38, 0.05, 0.39, 0.84, 1.01, 1.12, 1.15], "bonds_at_the_top_A": ["Ga: 1 Se at 2.52, 1 Se at 2.56, 1 Se at 2.58, 1 Se at 2.60, 1 Se at 2.82, 1 Se at 2.95", "In: 1 Se at 2.51, 1 Se at 2.60, 2 Se at 2.62"], "largest_force_left_at_the_top_eV_per_A": 0.016}}, "other_forms_in_larger_cells": {"search": "The learned potential PET-MAD relaxed 96 shaken starts in cells of 1×1, 2×1, 1×2, 3×1 and 2×2, on the polar form's lattice. r²SCAN+rVV10 then roughly relaxed its lowest other forms, which can lead back to one that is listed above.", "r²SCAN+rVV10": [{"cell": "1×1", "energy_over_the_polar_form_meV_per_cell": 6.0, "space_group_within_0.1_A": "P3m1", "size_of_its_step_V": 1.37, "thickness_A": 6.47}]}, "r²SCAN+rVV10_structure_relaxed_from_a_polar_start": {"cell_A": [[3.3938, -1.9594, 0.0], [3.3938, 1.9594, 0.0], [0.0, 0.0, 21.0]], "fractional_positions": {"Se": "0.0000 0.0000 0.3458; 0.3333 0.3333 0.5073; 0.0000 0.0000 0.6540", "Ga": "0.3333 0.3333 0.3967", "In": "0.6667 0.6667 0.5892"}}, "run_times": ["r²SCAN+rVV10 relaxation in VASP, 9 runs (5 atoms): 188 to 1,231 s each on 8 vCPUs (AMD EPYC, Intel Xeon).", "r²SCAN+rVV10 single point and bands in VASP, 2 runs (5 atoms): 176 to 469 s each on 16 vCPUs (AMD EPYC, Intel Xeon).", "r²SCAN+rVV10 relaxation in VASP, 16 runs (5 atoms): 259 to 1,948 s each on 16 vCPUs (AMD EPYC, Intel Xeon).", "r²SCAN+rVV10 elastic band in VASP, 2 runs (5 atoms): 2,039 to 2,552 s each on 32 vCPUs (AMD EPYC).", "r²SCAN relaxation in VASP, 8 runs (5 atoms): 111 to 412 s each on 8 vCPUs (AMD EPYC, Intel Xeon).", "r²SCAN single point and bands in VASP, 2 runs (5 atoms): 137 to 311 s each on 16 vCPUs (Intel Xeon).", "r²SCAN relaxation in VASP, 12 runs (5 atoms): 241 to 1,857 s each on 16 vCPUs (AMD EPYC, Intel Xeon).", "r²SCAN elastic band in VASP (5 atoms): 1,984 s on 32 vCPUs (AMD EPYC).", "r²SCAN single points in VASP, 8 runs (5 atoms): 71 to 143 s each on 16 vCPUs (AMD EPYC, Intel Xeon).", "r²SCAN single points in VASP, 20 runs (5 atoms): 121 to 472 s each on 32 vCPUs (AMD EPYC, Intel Xeon).", "PBEsol relaxation in VASP, 18 runs (5 atoms): 50 to 1,451 s each on 8 vCPUs (AMD EPYC, Intel Xeon).", "PBEsol single point and bands in VASP, 2 runs (5 atoms): 76 to 181 s each on 8 vCPUs (AMD EPYC, Intel Xeon).", "PBEsol single point and bands with spin–orbit coupling in VASP, 2 runs (5 atoms): 212 to 355 s each on 16 vCPUs (AMD EPYC).", "PBEsol elastic band in VASP (5 atoms): 1,279 s on 32 vCPUs (AMD EPYC).", "PBEsol single points in VASP, 8 runs (5 atoms): 40 to 58 s each on 8 vCPUs (AMD EPYC, Intel Xeon).", "PBEsol single points in VASP, 18 runs (5 atoms): 59 to 291 s each on 32 vCPUs (AMD EPYC, Intel Xeon).", "PBEsol single points in VASP, 2 runs (5 atoms): 65 to 82 s each on 16 vCPUs (AMD EPYC, Intel Xeon).", "LDA relaxation in VASP, 19 runs (5 atoms): 41 to 1,834 s each on 8 vCPUs (AMD EPYC, Intel Xeon).", "LDA single point and bands in VASP, 2 runs (5 atoms): 51 to 98 s each on 8 vCPUs (AMD EPYC).", "LDA elastic band in VASP (5 atoms): 948 s on 32 vCPUs (AMD EPYC).", "LDA single points in VASP, 8 runs (5 atoms): 36 to 249 s each on 8 vCPUs (AMD EPYC, Intel Xeon).", "LDA single points in VASP, 18 runs (5 atoms): 58 to 260 s each on 32 vCPUs (AMD EPYC, Intel Xeon).", "LDA single points in VASP, 2 runs (5 atoms): 67 to 127 s each on 16 vCPUs (AMD EPYC, Intel Xeon).", "HSE06 single point in VASP, 4 runs (5 atoms): 163 to 225 s each on 32 vCPUs (AMD EPYC, Intel Xeon).", "r²SCAN+rVV10 single points with spin in VASP (5 atoms): 1,019 s on 16 vCPUs (AMD EPYC).", "r²SCAN+rVV10 single points with spin in VASP (5 atoms): 1,062 s on 8 vCPUs (Intel Xeon).", "a search for other forms with the learned potential PET-MAD (20 atoms): 163 s on 16 vCPUs (AMD EPYC).", "r²SCAN+rVV10 single points in VASP (5 atoms): 108 s on 8 vCPUs (AMD EPYC)."]}